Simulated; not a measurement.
{"formula": "ScNi5As", "space_group": "P4/mmm", "property": "relaxed structure and formation energy", "method": {"name": "r²SCAN", "program": "dft", "known_error": "On alloys and other crystals with few anions or none in our tests, it missed measured formation enthalpies by 0.05 eV per atom and volumes by 1.5% on average. Its competing phases and elements may have used any of our builds. Put on one zero, their energies agreed within 0.13 meV per atom in nine of ten, but about one magnetic run in fifty ended in another state."}, "notes": ["A learned potential took the relaxation's first steps, and DFT finished it. No distortion of lower symmetry was looked for, except any that an order of spins or orbitals brings, so the crystal may be unstable against one.", "The hull is built from a list of measured and predicted phases of these elements, in the same method. Most of those were relaxed by a learned potential and then loosely by DFT, which in a few left the potential's cell as it was.", "In our tests the cohesive energies of 22 transition metals missed by 0.4 eV per atom on average, and a compound carries its elements' errors in proportion.", "The states at the Fermi level are averaged over about 0.1 eV.", "A label such as Ni1 counts that element's sites, in the structure's order.", "The formation energy is relative to hcp Sc (ferromagnetic in r²SCAN, unlike the real metal; the moments lower that metal by about 40 meV per Sc atom), ferromagnetic fcc Ni and black As (not its usual form).", "Our list of phases has no other structure of this formula, so none was compared."], "values": {"formation_energy_eV_per_atom": -0.332, "energy_above_hull_meV_per_atom": 135, "cohesive_energy_eV_per_atom": 4.64, "band_gap_eV": 0.0, "states_at_fermi_level_per_eV_per_atom": 0.25, "unenhanced_sommerfeld_coefficient_mJ_per_K2_per_mol_of_atoms": 0.59, "density_g_per_cm3": 7.71, "volume_Å3_per_atom": 12.72, "magnetic_order": "none", "dimensions_of_bonding": 3, "is_polar": false, "nearest_neighbours_Å": {"Ni–As": 2.32, "Ni–Ni": 2.61, "Sc–Ni": 2.61}, "neighbours": {"Sc": "12 Ni at 2.61 Å [cuboctahedron]", "Ni1": "8 Ni at 2.61 Å and 4 Sc at 2.61 Å [cuboctahedron]", "Ni2": "2 As at 2.32 Å (105° apart), 2 Sc at 2.61 Å and 7 Ni (6 at 2.61 and 1 at 2.81 Å)", "As": "8 Ni at 2.32 Å [AsNi₈ cube]"}, "shortest_distances_of_other_pairs_Å": {"Sc–Sc": 3.7}, "lowest_mixture_of_other_formulas": [{"formula": "Ni", "share_of_atoms": 0.571}, {"formula": "ScNiAs", "space_group": "Pnma", "share_of_atoms": 0.429, "formation_energy_eV_per_atom": -1.09, "structure_is_by_analogy": true}], "energy_above_that_mixture_meV_per_atom": 135}, "structure": {"cell": {"a": 3.698, "c": 6.509}, "sites": [["Sc", "1a", 0, 0, 0], ["Ni", "1c", 0.5, 0.5, 0], ["Ni", "4i", 0, 0.5, 0.284], ["As", "1d", 0.5, 0.5, 0.5]], "relaxed_in": "r²SCAN", "before_relaxation": {"source": "a calculated one from the Alexandria database", "space_group": "P4/mmm", "cell": {"a": 3.741, "c": 6.562}, "sites": [["Sc", "1a", 0, 0, 0], ["Ni", "1c", 0.5, 0.5, 0], ["Ni", "4i", 0, 0.5, 0.2845], ["As", "1d", 0.5, 0.5, 0.5]]}}, "notes_on_the_results": {"notes": ["No lower state came from starting with parallel spins.", "Its electrons could fill whole bands, but these overlap the next by at least 1.24 eV."]}, "run_times": {"relaxation_and_ground_state": ["The learned potential PET-OMat, first guess at the structure, which DFT may not use (7 atoms): 7 s on 4 vCPUs (AMD EPYC).", "r²SCAN single point, 5 runs (7 atoms): from 6 s (384 k-points, light settings) to 12 s (384 k-points, spin-polarised, light settings) on 4 vCPUs (AMD EPYC), summing to 45 s.", "r²SCAN relaxation (7 atoms, 392 k-points, 5 steps): 14 s on 4 vCPUs (AMD EPYC).", "r²SCAN single point with band energies (7 atoms, 486 k-points, bands at 234 k-points): 13 s on 4 vCPUs (AMD EPYC).", "Together these used 5.3 vCPU-minutes."]}}